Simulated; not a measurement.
{"formula": "Ti2CrSi6", "space_group": "C222", "property": "relaxed structure and formation energy", "method": {"name": "r²SCAN", "program": "dft", "known_error": "On alloys and other crystals with few anions or none in our tests, it missed measured formation enthalpies by 0.05 eV per atom and volumes by 1.5% on average. Its competing phases and elements may have used any of our builds. Put on one zero, their energies agreed within 0.13 meV per atom in nine of ten, but about one magnetic run in fifty ended in another state."}, "notes": ["A learned potential took the relaxation's first steps, and DFT finished it. No distortion of lower symmetry was looked for, except any that an order of spins or orbitals brings, so the crystal may be unstable against one.", "The hull is built from a list of measured and predicted phases of these elements, in the same method. Most of those were relaxed by a learned potential and then loosely by DFT, which in a few left the potential's cell as it was.", "In our tests the cohesive energies of 22 transition metals missed by 0.4 eV per atom on average, and a compound carries its elements' errors in proportion.", "The states at the Fermi level are averaged over about 0.1 eV.", "A label such as Si1 counts that element's sites, in the structure's order.", "The formation energy is relative to ω-Ti (lower in r²SCAN than its usual form), antiferromagnetic bcc Cr and diamond Si.", "The TiSi₂ in the mixture lies 23 meV per atom below its usual form, which is in space group Fddd (COD 1532210).", "Our list of phases has no other structure of this formula, so none was compared.", "The relaxed crystal is itself among the listed phases, one from the Materials Project.", "r²SCAN puts the magnetic metals Cr, Fe and Co too low in energy beside many of their compounds, so one that has been made can seem unstable, most of all where that element is among its competing phases. In our tests, the formation energies of CoSb, Co₂P, Zr₂Co, HfCo₂, FeGe, FeSi and Cr₃Si lay about 0.1 to 0.2 eV per atom above measured ones, but those of Pt's alloys with Cr or Fe (CrPt₃, FePt, FePt₃ and Fe₃Pt) lay about as far below."], "structure": {"cell": {"a": 4.596, "b": 8.043, "c": 6.407}, "sites": [["Ti", "4k", 0.25, 0.25, 0.6645], ["Cr", "2a", 0, 0, 0], ["Si", "4g", 0, 0.3338, 0], ["Si", "8l", 0.2416, 0.4221, 0.3269]], "relaxed_in": "r²SCAN", "before_relaxation": {"source": "a calculated one from the Materials Project", "space_group": "C222", "cell": {"a": 4.626, "b": 8.107, "c": 6.443}, "sites": [["Ti", "4k", 0.25, 0.25, 0.6653], ["Cr", "2a", 0, 0, 0], ["Si", "4g", 0, 0.3349, 0], ["Si", "8l", 0.2413, 0.4213, 0.327]]}}, "values": {"formation_energy_eV_per_atom": -0.392, "energy_above_hull_meV_per_atom": 62, "cohesive_energy_eV_per_atom": 4.93, "band_gap_eV": 0.0, "states_at_fermi_level_per_eV_per_atom": 0.33, "unenhanced_sommerfeld_coefficient_mJ_per_K2_per_mol_of_atoms": 0.78, "density_g_per_cm3": 4.43, "volume_Å3_per_atom": 13.16, "magnetic_order": "none", "dimensions_of_bonding": 3, "is_polar": false, "nearest_neighbours_Å": {"Si–Si": 2.47, "Cr–Si": 2.49, "Ti–Si": 2.53}, "neighbours": {"Ti": "10 Si at 2.53 to 2.72 Å, 2 Ti at 3.12 Å and 2 Cr at 3.16 Å", "Cr": "10 Si (4 at 2.49, 4 at 2.66 and 2 at 2.68 Å) and 4 Ti at 3.16 Å", "Si1": "5 Si (2 at 2.47, 2 at 2.66 and 1 at 2.67 Å), 2 Ti at 2.53 Å and 3 Cr (2 at 2.66 and 1 at 2.68 Å)", "Si2": "5 Si at 2.47 to 2.77 Å, 1 Cr at 2.49 Å and 4 Ti at 2.57 to 2.72 Å"}, "lowest_mixture_of_other_formulas": [{"formula": "TiSi2", "space_group": "Cmcm", "share_of_atoms": 0.667, "formation_energy_eV_per_atom": -0.547, "structure_is_from": "the Materials Project"}, {"formula": "CrSi2", "space_group": "I4/mmm", "share_of_atoms": 0.333, "formation_energy_eV_per_atom": -0.267, "structure_is_from": "the Materials Project"}], "energy_above_that_mixture_meV_per_atom": 62}, "notes_on_the_results": {"notes": ["The CrSi₂ in the mixture lies 21 meV per atom below a measured form, which is in space group P6_422 (COD 1532201).", "No lower state came from starting with parallel or opposed spins."]}, "run_times": {"relaxation_and_ground_state": ["r²SCAN single point, 19 runs: from 8 s (9 atoms, 384 k-points, light settings) to 4.3 min (18 atoms, 384 k-points, spin-polarised) on 4 vCPUs, summing to 21 min.", "r²SCAN single point, 3 runs (18 atoms, spin-polarised, light settings): from 13 s (120 k-points) to 19 s (150 k-points) on 16 vCPUs, summing to 50 s.", "r²SCAN relaxation, 4 runs: from 11 s (9 atoms, 320 k-points, 5 steps) to 3.5 min (18 atoms, 384 k-points, spin-polarised, 6 steps) on 16 vCPUs, summing to 4.8 min.", "r²SCAN relaxation, 3 runs (9 atoms): from 32 s (768 k-points, 3 steps) to 64 s (320 k-points, spin-polarised, 8 steps) on 4 vCPUs, summing to 2.2 min.", "r²SCAN relaxation (18 atoms, 144 k-points, spin-polarised, 10 steps): 7 s on one H100 GPU.", "r²SCAN single point with band energies (9 atoms, 400 k-points, bands at 301 k-points): 58 s on 4 vCPUs (Intel Xeon Platinum 8488C).", "Together these used 3.1 vCPU-hours and 7 s of an H100."]}}